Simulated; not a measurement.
{"series": "on α-cristobalite SiO₂(101) with 4.9 single silanols per nm²: first MMe₃ binds at O–H and loses Me as CH₄; and in this step H₂ replaces the grafted group's Me with H, releasing CH₄", "what_changes": "the central atom M", "about": "These values are gathered from the members' own records, and the series may have further members that aren't given here. A pair of members is compared in the methods that have both. The methods disagree on it if two put it in opposite orders, each by more than any stated margin, and it's otherwise too close to tell if one is within that margin. Signs are counted likewise. A percentage is null where the mean size is within the margin. Agreement between methods doesn't show that they're right.", "quantities": [{"quantity": "the barrier from the lowest earlier minimum on the surface to the saddle, in eV", "methods_and_checks": ["Plane-wave PAW DFT on slabs in VASP 6.6.1, with no zero-point terms. A learned potential proposed the structures, r²SCAN+rVV10 converged them, and any other method is a single point on those. This sort of step missed our check against measurements. Against 4 measured apparent activation energies, of silanes with silica's OH and of water with Al–CH₃, with zero-point terms added, r²SCAN+rVV10 was off by 0.27 eV on average (31% of their mean size), and too low in 2. On the same structures the error was 0.26 eV (30%) in HSE06-D3(BJ), 0.28 eV (33%) in rev-vdW-DF2, 0.48 eV (56%) in RPBE. Of 5 differences over 0.3 eV between those cases, r²SCAN+rVV10 had the right sign in 3, and was off by 0.45 eV (55%) on average. One reference was measured in supercritical CO₂, and one is our slope through two measured rates. No barrier of a metal precursor, or on a nitride, was checked. As a rough test of energies, one molecule's ligand exchanges in r²SCAN+rVV10 released this share of a whole cycle's measured heat, which includes the film's condensation: 72% for Al₂O₃. These checks, and any counts of repeated searches, are from calculations in our DFT code, another code. On our DFT code's structures for 81 cases, VASP's barriers and energies differed from that code's by a mean 0.016 eV in r²SCAN+rVV10 (1.4% of their mean size), by 0.009 eV or less in HSE06-D3(BJ) and RPBE (under 1%), and by 0.031 eV in rev-vdW-DF2 (3%). In the 38 quickest of 64 cases that were repeated whole, r²SCAN+rVV10's values differed by a median 0.013 eV (1%). But three of those searches ended with another path or site, and had values up to fourfold, or 1.5 eV, apart. RPBE has no dispersion term, so can put a state that dispersion binds, as it does a large adsorbed molecule, far too high. The methods' agreement is therefore also counted without it. A value “on a cluster” is a hybrid's on the slab, corrected to the named method on a cluster that is cut from it, and so isn't independent of that hybrid's."], "members": [{"member": "Al", "note": "Its own record lists a doubt.", "r²SCAN+rVV10": 1.65, "CCSD(T) on a cluster": 1.95, "HSE06-D3(BJ)": 1.69, "rev-vdW-DF2": 1.69, "RPBE": 1.58, "ωB97M-V on a cluster": 1.88}, {"member": "Ga", "note": "Its own record lists a doubt.", "r²SCAN+rVV10": 1.88, "CCSD(T) on a cluster": 2.1, "HSE06-D3(BJ)": 1.84, "rev-vdW-DF2": 1.86, "RPBE": 1.7, "ωB97M-V on a cluster": 2.07}, {"member": "In", "r²SCAN+rVV10": 1.96, "CCSD(T) on a cluster": 2.22, "HSE06-D3(BJ)": 1.99, "rev-vdW-DF2": 2.02, "RPBE": 2.01, "ωB97M-V on a cluster": 2.15}], "agreement": {"margin": 0.03, "all methods but CCSD(T) on a cluster and RPBE and ωB97M-V on a cluster": {"on_each_member's_sign": {"agree": 3, "disagree": 0}, "on_each_pair's_order": {"agree": 3, "disagree": 0}}, "all methods": {"on_each_member's_sign": {"agree": 3, "disagree": 0}, "on_each_pair's_order": {"agree": 3, "disagree": 0}}, "HSE06-D3(BJ) against r²SCAN+rVV10": {"on_each_member's_sign": {"agree": 3, "disagree": 0}, "on_each_pair's_order": {"agree": 3, "disagree": 0}, "mean_difference": 0.01, "mean_absolute_difference_as_percent_of_the_mean_size": 2.0, "mean_absolute_difference_in_changes_between_members_as_percent_of_their_mean_size": 25.8}, "rev-vdW-DF2 against r²SCAN+rVV10": {"on_each_member's_sign": {"agree": 3, "disagree": 0}, "on_each_pair's_order": {"agree": 3, "disagree": 0}, "mean_difference": 0.0267, "mean_absolute_difference_as_percent_of_the_mean_size": 2.2, "mean_absolute_difference_in_changes_between_members_as_percent_of_their_mean_size": 25.8}, "CCSD(T) on a cluster against r²SCAN+rVV10": {"on_each_member's_sign": {"agree": 3, "disagree": 0}, "on_each_pair's_order": {"agree": 3, "disagree": 0}, "mean_difference": 0.26, "mean_absolute_difference_as_percent_of_the_mean_size": 14.2, "mean_absolute_difference_in_changes_between_members_as_percent_of_their_mean_size": 25.8}, "RPBE against r²SCAN+rVV10": {"on_each_member's_sign": {"agree": 3, "disagree": 0}, "on_each_pair's_order": {"agree": 3, "disagree": 0}, "mean_difference": -0.0667, "mean_absolute_difference_as_percent_of_the_mean_size": 5.5, "mean_absolute_difference_in_changes_between_members_as_percent_of_their_mean_size": 74.2}, "ωB97M-V on a cluster against r²SCAN+rVV10": {"on_each_member's_sign": {"agree": 3, "disagree": 0}, "on_each_pair's_order": {"agree": 3, "disagree": 0}, "mean_difference": 0.203, "mean_absolute_difference_as_percent_of_the_mean_size": 11.1, "mean_absolute_difference_in_changes_between_members_as_percent_of_their_mean_size": 12.9}}}, {"quantity": "the largest rise on the whole way from the reactants to the products, any desorption included, in eV", "methods_and_checks": ["Plane-wave PAW DFT on slabs in VASP 6.6.1, with no zero-point terms. A learned potential proposed the structures, r²SCAN+rVV10 converged them, and any other method is a single point on those. This sort of step missed our check against measurements. Against 4 measured apparent activation energies, of silanes with silica's OH and of water with Al–CH₃, with zero-point terms added, r²SCAN+rVV10 was off by 0.27 eV on average (31% of their mean size), and too low in 2. On the same structures the error was 0.26 eV (30%) in HSE06-D3(BJ), 0.28 eV (33%) in rev-vdW-DF2, 0.48 eV (56%) in RPBE. Of 5 differences over 0.3 eV between those cases, r²SCAN+rVV10 had the right sign in 3, and was off by 0.45 eV (55%) on average. One reference was measured in supercritical CO₂, and one is our slope through two measured rates. No barrier of a metal precursor, or on a nitride, was checked. As a rough test of energies, one molecule's ligand exchanges in r²SCAN+rVV10 released this share of a whole cycle's measured heat, which includes the film's condensation: 72% for Al₂O₃. These checks, and any counts of repeated searches, are from calculations in our DFT code, another code. On our DFT code's structures for 81 cases, VASP's barriers and energies differed from that code's by a mean 0.016 eV in r²SCAN+rVV10 (1.4% of their mean size), by 0.009 eV or less in HSE06-D3(BJ) and RPBE (under 1%), and by 0.031 eV in rev-vdW-DF2 (3%). In the 38 quickest of 64 cases that were repeated whole, r²SCAN+rVV10's values differed by a median 0.013 eV (1%). But three of those searches ended with another path or site, and had values up to fourfold, or 1.5 eV, apart. RPBE has no dispersion term, so can put a state that dispersion binds, as it does a large adsorbed molecule, far too high. The methods' agreement is therefore also counted without it. A value “on a cluster” is a hybrid's on the slab, corrected to the named method on a cluster that is cut from it, and so isn't independent of that hybrid's."], "members": [{"member": "Al", "note": "Its own record lists a doubt.", "r²SCAN+rVV10": 1.65, "CCSD(T) on a cluster": 1.95, "HSE06-D3(BJ)": 1.69, "rev-vdW-DF2": 1.69, "RPBE": 1.62, "ωB97M-V on a cluster": 1.88}, {"member": "Ga", "note": "Its own record lists a doubt.", "r²SCAN+rVV10": 1.88, "CCSD(T) on a cluster": 2.1, "HSE06-D3(BJ)": 1.84, "rev-vdW-DF2": 1.86, "RPBE": 1.75, "ωB97M-V on a cluster": 2.07}, {"member": "In", "r²SCAN+rVV10": 1.96, "CCSD(T) on a cluster": 2.22, "HSE06-D3(BJ)": 1.99, "rev-vdW-DF2": 2.02, "RPBE": 2.01, "ωB97M-V on a cluster": 2.15}], "agreement": {"margin": 0.03, "all methods but CCSD(T) on a cluster and RPBE and ωB97M-V on a cluster": {"on_each_member's_sign": {"agree": 3, "disagree": 0}, "on_each_pair's_order": {"agree": 3, "disagree": 0}}, "all methods": {"on_each_member's_sign": {"agree": 3, "disagree": 0}, "on_each_pair's_order": {"agree": 3, "disagree": 0}}, "HSE06-D3(BJ) against r²SCAN+rVV10": {"on_each_member's_sign": {"agree": 3, "disagree": 0}, "on_each_pair's_order": {"agree": 3, "disagree": 0}, "mean_difference": 0.01, "mean_absolute_difference_as_percent_of_the_mean_size": 2.0, "mean_absolute_difference_in_changes_between_members_as_percent_of_their_mean_size": 25.8}, "rev-vdW-DF2 against r²SCAN+rVV10": {"on_each_member's_sign": {"agree": 3, "disagree": 0}, "on_each_pair's_order": {"agree": 3, "disagree": 0}, "mean_difference": 0.0267, "mean_absolute_difference_as_percent_of_the_mean_size": 2.2, "mean_absolute_difference_in_changes_between_members_as_percent_of_their_mean_size": 25.8}, "CCSD(T) on a cluster against r²SCAN+rVV10": {"on_each_member's_sign": {"agree": 3, "disagree": 0}, "on_each_pair's_order": {"agree": 3, "disagree": 0}, "mean_difference": 0.26, "mean_absolute_difference_as_percent_of_the_mean_size": 14.2, "mean_absolute_difference_in_changes_between_members_as_percent_of_their_mean_size": 25.8}, "RPBE against r²SCAN+rVV10": {"on_each_member's_sign": {"agree": 3, "disagree": 0}, "on_each_pair's_order": {"agree": 3, "disagree": 0}, "mean_difference": -0.0367, "mean_absolute_difference_as_percent_of_the_mean_size": 3.8, "mean_absolute_difference_in_changes_between_members_as_percent_of_their_mean_size": 58.1}, "ωB97M-V on a cluster against r²SCAN+rVV10": {"on_each_member's_sign": {"agree": 3, "disagree": 0}, "on_each_pair's_order": {"agree": 3, "disagree": 0}, "mean_difference": 0.203, "mean_absolute_difference_as_percent_of_the_mean_size": 11.1, "mean_absolute_difference_in_changes_between_members_as_percent_of_their_mean_size": 12.9}}}, {"quantity": "the saddle's energy from the gas, in eV", "methods_and_checks": ["Plane-wave PAW DFT on slabs in VASP 6.6.1, with no zero-point terms. A learned potential proposed the structures, r²SCAN+rVV10 converged them, and any other method is a single point on those. This sort of step missed our check against measurements. Against 4 measured apparent activation energies, of silanes with silica's OH and of water with Al–CH₃, with zero-point terms added, r²SCAN+rVV10 was off by 0.27 eV on average (31% of their mean size), and too low in 2. On the same structures the error was 0.26 eV (30%) in HSE06-D3(BJ), 0.28 eV (33%) in rev-vdW-DF2, 0.48 eV (56%) in RPBE. Of 5 differences over 0.3 eV between those cases, r²SCAN+rVV10 had the right sign in 3, and was off by 0.45 eV (55%) on average. One reference was measured in supercritical CO₂, and one is our slope through two measured rates. No barrier of a metal precursor, or on a nitride, was checked. As a rough test of energies, one molecule's ligand exchanges in r²SCAN+rVV10 released this share of a whole cycle's measured heat, which includes the film's condensation: 72% for Al₂O₃. These checks, and any counts of repeated searches, are from calculations in our DFT code, another code. On our DFT code's structures for 81 cases, VASP's barriers and energies differed from that code's by a mean 0.016 eV in r²SCAN+rVV10 (1.4% of their mean size), by 0.009 eV or less in HSE06-D3(BJ) and RPBE (under 1%), and by 0.031 eV in rev-vdW-DF2 (3%). In the 38 quickest of 64 cases that were repeated whole, r²SCAN+rVV10's values differed by a median 0.013 eV (1%). But three of those searches ended with another path or site, and had values up to fourfold, or 1.5 eV, apart. RPBE has no dispersion term, so can put a state that dispersion binds, as it does a large adsorbed molecule, far too high. The methods' agreement is therefore also counted without it. A value “on a cluster” is a hybrid's on the slab, corrected to the named method on a cluster that is cut from it, and so isn't independent of that hybrid's."], "members": [{"member": "Al", "note": "Its own record lists a doubt.", "r²SCAN+rVV10": 1.6, "CCSD(T) on a cluster": 1.9, "HSE06-D3(BJ)": 1.62, "rev-vdW-DF2": 1.61, "RPBE": 1.62, "ωB97M-V on a cluster": 1.82}, {"member": "Ga", "note": "Its own record lists a doubt.", "r²SCAN+rVV10": 1.8, "CCSD(T) on a cluster": 2.02, "HSE06-D3(BJ)": 1.76, "rev-vdW-DF2": 1.79, "RPBE": 1.75, "ωB97M-V on a cluster": 1.99}, {"member": "In", "r²SCAN+rVV10": 1.9, "CCSD(T) on a cluster": 2.16, "HSE06-D3(BJ)": 1.92, "rev-vdW-DF2": 1.96, "RPBE": 2.02, "ωB97M-V on a cluster": 2.08}], "agreement": {"margin": 0.03, "all methods but CCSD(T) on a cluster and RPBE and ωB97M-V on a cluster": {"on_each_member's_sign": {"agree": 3, "disagree": 0}, "on_each_pair's_order": {"agree": 3, "disagree": 0}}, "all methods": {"on_each_member's_sign": {"agree": 3, "disagree": 0}, "on_each_pair's_order": {"agree": 3, "disagree": 0}}, "HSE06-D3(BJ) against r²SCAN+rVV10": {"on_each_member's_sign": {"agree": 3, "disagree": 0}, "on_each_pair's_order": {"agree": 3, "disagree": 0}, "mean_difference": 0.0, "mean_absolute_difference_as_percent_of_the_mean_size": 1.5, "mean_absolute_difference_in_changes_between_members_as_percent_of_their_mean_size": 20.0}, "rev-vdW-DF2 against r²SCAN+rVV10": {"on_each_member's_sign": {"agree": 3, "disagree": 0}, "on_each_pair's_order": {"agree": 3, "disagree": 0}, "mean_difference": 0.02, "mean_absolute_difference_as_percent_of_the_mean_size": 1.5, "mean_absolute_difference_in_changes_between_members_as_percent_of_their_mean_size": 23.3}, "CCSD(T) on a cluster against r²SCAN+rVV10": {"on_each_member's_sign": {"agree": 3, "disagree": 0}, "on_each_pair's_order": {"agree": 3, "disagree": 0}, "mean_difference": 0.26, "mean_absolute_difference_as_percent_of_the_mean_size": 14.7, "mean_absolute_difference_in_changes_between_members_as_percent_of_their_mean_size": 26.7}, "RPBE against r²SCAN+rVV10": {"on_each_member's_sign": {"agree": 3, "disagree": 0}, "on_each_pair's_order": {"agree": 3, "disagree": 0}, "mean_difference": 0.03, "mean_absolute_difference_as_percent_of_the_mean_size": 3.6, "mean_absolute_difference_in_changes_between_members_as_percent_of_their_mean_size": 56.7}, "ωB97M-V on a cluster against r²SCAN+rVV10": {"on_each_member's_sign": {"agree": 3, "disagree": 0}, "on_each_pair's_order": {"agree": 3, "disagree": 0}, "mean_difference": 0.197, "mean_absolute_difference_as_percent_of_the_mean_size": 11.1, "mean_absolute_difference_in_changes_between_members_as_percent_of_their_mean_size": 13.3}}}, {"quantity": "the adsorption energy, in eV", "methods_and_checks": ["Plane-wave PAW DFT on slabs in VASP 6.6.1, with no zero-point terms. A learned potential proposed the structures, r²SCAN+rVV10 converged them, and any other method is a single point on those. This sort of step missed our check against measurements. Against 4 measured apparent activation energies, of silanes with silica's OH and of water with Al–CH₃, with zero-point terms added, r²SCAN+rVV10 was off by 0.27 eV on average (31% of their mean size), and too low in 2. On the same structures the error was 0.26 eV (30%) in HSE06-D3(BJ), 0.28 eV (33%) in rev-vdW-DF2, 0.48 eV (56%) in RPBE. Of 5 differences over 0.3 eV between those cases, r²SCAN+rVV10 had the right sign in 3, and was off by 0.45 eV (55%) on average. One reference was measured in supercritical CO₂, and one is our slope through two measured rates. No barrier of a metal precursor, or on a nitride, was checked. As a rough test of energies, one molecule's ligand exchanges in r²SCAN+rVV10 released this share of a whole cycle's measured heat, which includes the film's condensation: 72% for Al₂O₃. These checks, and any counts of repeated searches, are from calculations in our DFT code, another code. On our DFT code's structures for 81 cases, VASP's barriers and energies differed from that code's by a mean 0.016 eV in r²SCAN+rVV10 (1.4% of their mean size), by 0.009 eV or less in HSE06-D3(BJ) and RPBE (under 1%), and by 0.031 eV in rev-vdW-DF2 (3%). In the 38 quickest of 64 cases that were repeated whole, r²SCAN+rVV10's values differed by a median 0.013 eV (1%). But three of those searches ended with another path or site, and had values up to fourfold, or 1.5 eV, apart. RPBE has no dispersion term, so can put a state that dispersion binds, as it does a large adsorbed molecule, far too high. The methods' agreement is therefore also counted without it. A value “on a cluster” is a hybrid's on the slab, corrected to the named method on a cluster that is cut from it, and so isn't independent of that hybrid's."], "members": [{"member": "Al", "note": "Its own record lists a doubt.", "r²SCAN+rVV10": -0.06, "CCSD(T) on a cluster": -0.06, "HSE06-D3(BJ)": -0.07, "rev-vdW-DF2": -0.08, "RPBE": 0.03, "ωB97M-V on a cluster": -0.06}, {"member": "Ga", "note": "Its own record lists a doubt.", "r²SCAN+rVV10": -0.07, "CCSD(T) on a cluster": -0.07, "HSE06-D3(BJ)": -0.08, "rev-vdW-DF2": -0.07, "RPBE": 0.05, "ωB97M-V on a cluster": -0.08}, {"member": "In", "r²SCAN+rVV10": -0.07, "CCSD(T) on a cluster": -0.06, "HSE06-D3(BJ)": -0.07, "rev-vdW-DF2": -0.05, "RPBE": 0.01, "ωB97M-V on a cluster": -0.07}], "agreement": {"margin": 0.03, "all methods but CCSD(T) on a cluster and RPBE and ωB97M-V on a cluster": {"on_each_member's_sign": {"agree": 3, "disagree": 0}, "on_each_pair's_order": {"agree": 0, "disagree": 0, "too_close_to_tell": 3}}, "all methods": {"on_each_member's_sign": {"agree": 0, "disagree": 1, "too_close_to_tell": 2}, "on_each_pair's_order": {"agree": 0, "disagree": 0, "too_close_to_tell": 3}}, "HSE06-D3(BJ) against r²SCAN+rVV10": {"on_each_member's_sign": {"agree": 3, "disagree": 0}, "on_each_pair's_order": {"agree": 0, "disagree": 0, "too_close_to_tell": 3}, "mean_difference": -0.00667, "mean_absolute_difference_as_percent_of_the_mean_size": 10.0, "mean_absolute_difference_in_changes_between_members_as_percent_of_their_mean_size": null}, "rev-vdW-DF2 against r²SCAN+rVV10": {"on_each_member's_sign": {"agree": 3, "disagree": 0}, "on_each_pair's_order": {"agree": 0, "disagree": 0, "too_close_to_tell": 3}, "mean_difference": 0.0, "mean_absolute_difference_as_percent_of_the_mean_size": 20.0, "mean_absolute_difference_in_changes_between_members_as_percent_of_their_mean_size": null}, "CCSD(T) on a cluster against r²SCAN+rVV10": {"on_each_member's_sign": {"agree": 3, "disagree": 0}, "on_each_pair's_order": {"agree": 0, "disagree": 0, "too_close_to_tell": 3}, "mean_difference": 0.00333, "mean_absolute_difference_as_percent_of_the_mean_size": 5.0, "mean_absolute_difference_in_changes_between_members_as_percent_of_their_mean_size": null}, "RPBE against r²SCAN+rVV10": {"on_each_member's_sign": {"agree": 0, "disagree": 1, "too_close_to_tell": 2}, "on_each_pair's_order": {"agree": 0, "disagree": 0, "too_close_to_tell": 3}, "mean_difference": 0.0967, "mean_absolute_difference_as_percent_of_the_mean_size": 145.0, "mean_absolute_difference_in_changes_between_members_as_percent_of_their_mean_size": null}, "ωB97M-V on a cluster against r²SCAN+rVV10": {"on_each_member's_sign": {"agree": 3, "disagree": 0}, "on_each_pair's_order": {"agree": 0, "disagree": 0, "too_close_to_tell": 3}, "mean_difference": -0.00333, "mean_absolute_difference_as_percent_of_the_mean_size": 5.0, "mean_absolute_difference_in_changes_between_members_as_percent_of_their_mean_size": null}}}, {"quantity": "the reaction energy, in eV", "methods_and_checks": ["Plane-wave PAW DFT on slabs in VASP 6.6.1, with no zero-point terms. A learned potential proposed the structures, r²SCAN+rVV10 converged them, and any other method is a single point on those. This sort of step missed our check against measurements. Against 4 measured apparent activation energies, of silanes with silica's OH and of water with Al–CH₃, with zero-point terms added, r²SCAN+rVV10 was off by 0.27 eV on average (31% of their mean size), and too low in 2. On the same structures the error was 0.26 eV (30%) in HSE06-D3(BJ), 0.28 eV (33%) in rev-vdW-DF2, 0.48 eV (56%) in RPBE. Of 5 differences over 0.3 eV between those cases, r²SCAN+rVV10 had the right sign in 3, and was off by 0.45 eV (55%) on average. One reference was measured in supercritical CO₂, and one is our slope through two measured rates. No barrier of a metal precursor, or on a nitride, was checked. As a rough test of energies, one molecule's ligand exchanges in r²SCAN+rVV10 released this share of a whole cycle's measured heat, which includes the film's condensation: 72% for Al₂O₃. These checks, and any counts of repeated searches, are from calculations in our DFT code, another code. On our DFT code's structures for 81 cases, VASP's barriers and energies differed from that code's by a mean 0.016 eV in r²SCAN+rVV10 (1.4% of their mean size), by 0.009 eV or less in HSE06-D3(BJ) and RPBE (under 1%), and by 0.031 eV in rev-vdW-DF2 (3%). In the 38 quickest of 64 cases that were repeated whole, r²SCAN+rVV10's values differed by a median 0.013 eV (1%). But three of those searches ended with another path or site, and had values up to fourfold, or 1.5 eV, apart. RPBE has no dispersion term, so can put a state that dispersion binds, as it does a large adsorbed molecule, far too high. The methods' agreement is therefore also counted without it. A value “on a cluster” is a hybrid's on the slab, corrected to the named method on a cluster that is cut from it, and so isn't independent of that hybrid's."], "members": [{"member": "Al", "note": "Its own record lists a doubt.", "r²SCAN+rVV10": -0.31, "HSE06-D3(BJ)": -0.36, "rev-vdW-DF2": -0.34, "RPBE": -0.57}, {"member": "Ga", "note": "Its own record lists a doubt.", "r²SCAN+rVV10": -0.35, "CCSD(T) on a cluster": -0.37, "HSE06-D3(BJ)": -0.41, "rev-vdW-DF2": -0.31, "RPBE": -0.59, "ωB97M-V on a cluster": -0.4}, {"member": "In", "r²SCAN+rVV10": -0.38, "CCSD(T) on a cluster": -0.35, "HSE06-D3(BJ)": -0.41, "rev-vdW-DF2": -0.32, "RPBE": -0.53, "ωB97M-V on a cluster": -0.4}], "agreement": {"margin": 0.03, "all methods but RPBE and CCSD(T) on a cluster and ωB97M-V on a cluster": {"on_each_member's_sign": {"agree": 3, "disagree": 0}, "on_each_pair's_order": {"agree": 0, "disagree": 0, "too_close_to_tell": 3}}, "all methods": {"on_each_member's_sign": {"agree": 3, "disagree": 0}, "on_each_pair's_order": {"agree": 0, "disagree": 1, "too_close_to_tell": 2}}, "HSE06-D3(BJ) against r²SCAN+rVV10": {"on_each_member's_sign": {"agree": 3, "disagree": 0}, "on_each_pair's_order": {"agree": 2, "disagree": 0, "too_close_to_tell": 1}, "mean_difference": -0.0467, "mean_absolute_difference_as_percent_of_the_mean_size": 13.5, "mean_absolute_difference_in_changes_between_members_as_percent_of_their_mean_size": 42.9}, "rev-vdW-DF2 against r²SCAN+rVV10": {"on_each_member's_sign": {"agree": 3, "disagree": 0}, "on_each_pair's_order": {"agree": 0, "disagree": 0, "too_close_to_tell": 3}, "mean_difference": 0.0233, "mean_absolute_difference_as_percent_of_the_mean_size": 12.5, "mean_absolute_difference_in_changes_between_members_as_percent_of_their_mean_size": 128.6}, "RPBE against r²SCAN+rVV10": {"on_each_member's_sign": {"agree": 3, "disagree": 0}, "on_each_pair's_order": {"agree": 0, "disagree": 1, "too_close_to_tell": 2}, "mean_difference": -0.217, "mean_absolute_difference_as_percent_of_the_mean_size": 62.5, "mean_absolute_difference_in_changes_between_members_as_percent_of_their_mean_size": 157.1}, "CCSD(T) on a cluster against r²SCAN+rVV10": {"on_each_member's_sign": {"agree": 2, "disagree": 0}, "on_each_pair's_order": {"agree": 0, "disagree": 0, "too_close_to_tell": 1}, "mean_difference": 0.005, "mean_absolute_difference_as_percent_of_the_mean_size": 6.8, "mean_absolute_difference_in_changes_between_members_as_percent_of_their_mean_size": 166.7}, "ωB97M-V on a cluster against r²SCAN+rVV10": {"on_each_member's_sign": {"agree": 2, "disagree": 0}, "on_each_pair's_order": {"agree": 0, "disagree": 0, "too_close_to_tell": 1}, "mean_difference": -0.035, "mean_absolute_difference_as_percent_of_the_mean_size": 9.6, "mean_absolute_difference_in_changes_between_members_as_percent_of_their_mean_size": 100.0}}}]}